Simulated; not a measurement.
{"series": "Capture at the levels of v_O in monoclinic ZrO₂", "what_changes": "the charge", "about": "These values are gathered from the members' own records, and the series may have further members that aren't given here. A pair of members is compared in the methods that have both. The methods disagree on it if two put it in opposite orders, each by more than any stated margin, and it's otherwise too close to tell if one is within that margin. Signs are counted likewise. A percentage is null where the mean size is within the margin. Agreement between methods doesn't show that they're right.", "quantities": [{"quantity": "the level above the valence band, in eV", "methods_and_checks": ["DFT, in supercells of 120 to 224 sites, with the screened hybrid HSE06, r²SCAN with 1/ε∞ of exact exchange (DD-r²SCAN), the middle-range hybrid HISS and plain r²SCAN. Each has its own band edges and its own curves, along the line between the two charges' minima. A small v is a vacancy. HSE06's levels passed their lab check, missing 55 measured ones, mostly in Si, Ge and GaN, by 0.13 eV on average (10% of the gap), while HISS's and r²SCAN's failed it. HSE06's differences within a host missed by 0.14 eV, nearly their own mean size, its only three in oxides were about 0.4 eV too shallow, and no gate oxide or silicon nitride was checked."], "members": [{"member": "(+2/+1)", "note": "It lies on site 2 of O's 2 kinds (3 Zr at a mean 2.09 Å in the crystal).", "HSE06": 3.7, "DD-r²SCAN": 4.0, "HISS": 4.29, "r²SCAN": 2.86}, {"member": "(0/-1)", "note": "It lies on site 1 of O's 2 kinds (4 Zr at a mean 2.21 Å in the crystal).", "HSE06": 5.01, "DD-r²SCAN": 5.4, "HISS": 5.74, "r²SCAN": 4.14}], "agreement": {"margin": 0.03, "all methods": {"on_each_member's_sign": {"disagree": 0}, "on_each_pair's_order": {"disagree": 0}}, "DD-r²SCAN against HSE06": {"on_each_member's_sign": {"disagree": 0}, "on_each_pair's_order": {"disagree": 0}, "mean_difference": 0.345, "mean_absolute_difference_as_percent_of_the_mean_size": 7.9, "mean_absolute_difference_in_changes_between_members_as_percent_of_their_mean_size": 6.9}, "HISS against HSE06": {"on_each_member's_sign": {"disagree": 0}, "on_each_pair's_order": {"disagree": 0}, "mean_difference": 0.66, "mean_absolute_difference_as_percent_of_the_mean_size": 15.2, "mean_absolute_difference_in_changes_between_members_as_percent_of_their_mean_size": 10.7}, "r²SCAN against HSE06": {"on_each_member's_sign": {"disagree": 0}, "on_each_pair's_order": {"disagree": 0}, "mean_difference": -0.855, "mean_absolute_difference_as_percent_of_the_mean_size": 19.6, "mean_absolute_difference_in_changes_between_members_as_percent_of_their_mean_size": 2.3}}}, {"quantity": "the mean of the two charges' relaxation energies, in eV", "methods_and_checks": ["DFT, in supercells of 120 to 224 sites, with the screened hybrid HSE06, r²SCAN with 1/ε∞ of exact exchange (DD-r²SCAN), the middle-range hybrid HISS and plain r²SCAN. Each has its own band edges and its own curves, along the line between the two charges' minima. A small v is a vacancy. These missed their lab check: 20 in HSE06, mostly in GaN, were too large by 0.17 eV on average (53% of their mean), as an offset and not a factor, though changes within a host were good to 28%."], "members": [{"member": "(+2/+1)", "note": "It lies on site 2 of O's 2 kinds (3 Zr at a mean 2.09 Å in the crystal).", "HSE06": 1.13, "DD-r²SCAN": 1.16, "HISS": 1.22, "r²SCAN": 1.05}, {"member": "(0/-1)", "note": "It lies on site 1 of O's 2 kinds (4 Zr at a mean 2.21 Å in the crystal). HSE06's, DD-r²SCAN's, HISS's and r²SCAN's rest on an extended curve.", "HSE06": 0.65, "DD-r²SCAN": 0.7, "HISS": 0.74}]}, {"quantity": "the classical barrier to capturing an electron, in eV, where the level is in the gap and the curves give one under 2.5", "methods_and_checks": ["DFT, in supercells of 120 to 224 sites, with the screened hybrid HSE06, r²SCAN with 1/ε∞ of exact exchange (DD-r²SCAN), the middle-range hybrid HISS and plain r²SCAN. Each has its own band edges and its own curves, along the line between the two charges' minima. A small v is a vacancy. These missed their lab check: half of 16 in HSE06 were 0.12 to 2.3 eV where the measured activation energy is under 0.09, so a high one doesn't show that the real capture is slow."], "members": [{"member": "(+2/+1)", "note": "It lies on site 2 of O's 2 kinds (3 Zr at a mean 2.09 Å in the crystal). HSE06's, DD-r²SCAN's, HISS's and r²SCAN's rest on an extended curve.", "HSE06": 0.06, "r²SCAN": 0.02}, {"member": "(0/-1)", "note": "It lies on site 1 of O's 2 kinds (4 Zr at a mean 2.21 Å in the crystal). HSE06's, DD-r²SCAN's, HISS's and r²SCAN's rest on an extended curve.", "HSE06": 0.05, "DD-r²SCAN": 0.0, "HISS": 0.03}]}]}